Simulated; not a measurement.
{"formula": "BaSrAg2S2F2", "space_group": "P4mm", "property": "band gap", "method": {"name": "HSE06, without phonons or spin–orbit coupling, but for the values that name the coupling", "program": "dft", "known_error": "In our tests on 80 compounds of Cu or Ag, HSE06 missed the measured gap by 0.35 eV on average, and was usually too narrow."}, "values": {"band_gap_eV": 2.39, "gap_type": "direct", "valence_top_at": "Γ", "conduction_bottom_at": "Γ", "least_direct_gap_eV": 2.39, "band_gap_with_spin_orbit_eV": 2.38}, "structure": {"cell": {"a": 4.155, "c": 9.253}, "sites": [["Ag", "2c", 0.5, 0, 0], ["Ba", "1a", 0, 0, 0.3447], ["Sr", "1b", 0.5, 0.5, 0.666], ["S", "1a", 0, 0, 0.8176], ["S", "1b", 0.5, 0.5, 0.1862], ["F", "2c", 0.5, 0, 0.5192]], "relaxed_in": "r²SCAN", "starting_structure": "a calculated one from the Open Quantum Materials Database"}, "ground_state": {"method": "r²SCAN", "program": "dft", "energy_above_hull_meV_per_atom": 6, "band_gap_eV": 1.77, "magnetic_order": "none"}, "notes_on_the_results": {"notes": ["The gap with spin–orbit coupling is HSE06's, less the 0.01 eV that the coupling takes from the gap in r²SCAN on this structure."]}, "run_times": {"this_property": ["HSE06 single point (8 atoms, 64 k-points): 20 s on 16 vCPUs (AMD EPYC).", "r²SCAN+SOC single point with band energies (8 atoms, 64 k-points, with a search for the band edges over many further k-points): 24 s on 16 vCPUs (AMD EPYC).", "Together these used 12 vCPU-minutes.", "Of these, the runs added for a study of the band edges with spin–orbit coupling (methods run: r²SCAN+SOC) used 6.4 vCPU-minutes.", "A calculation may also rest on runs that weren't added for it."]}}